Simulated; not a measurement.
{"material": "amorphous Hf₀.₈La₀.₂O₁.₉ on Si₃Ge", "family": "amorphous insulators on silicon, germanium and other cubic channels", "design": {"channel": "Si3Ge", "host": "Hf", "guest": "La", "share": 0.2, "nitrogen": 0}, "what": "one periodic stack of amorphous Hf₀.₈La₀.₂O₁.₉ and Si₃Ge(001), with two interfaces", "formula": "Hf32La8Ge24O92Si64", "method": "A stack is periodic, with two abrupt interfaces on Si₃Ge(001), and has no native oxide, interlayer, hydrogen or fixed charge. The insulator has just enough extra anions to take the electrons of the faces' cut bonds. The channel is an unstrained, ordered cell of eight atoms, and not a random alloy. The insulator was melted and quenched between the faces by the learned potential PET-MAD, with every mass set to 25 u, under restraints that keep the channel whole, its back bonds free of anions, the anions apart and the film unpolarised. Then r²SCAN relaxed it for up to about eight steps at one k-point, with the channel's inner planes held, and lined up the two sides by the potentials at their atoms. The insulator's edges are medians over 6 cells of the glass alone, which PET-MAD quenched and r²SCAN relaxed. They are from PBE0 with 1/ε∞ of exact exchange, in one snapshot of PET-MAD's zero-point and 300 K vibrations. The channel's edges are HSE06's at r²SCAN's lattice, with the valence edge raised as spin–orbit coupling raises r²SCAN's. The code is our DFT code, but for the channel's lattice and spin–orbit shift and the glass's ε∞, which are VASP's.", "check_against_measurements": {"summary": "This method failed its check, against internal photoemission from one group on 12 channels and photoemission from seven groups on silicon. Between channels, a change in the insulator's conduction edge over the channel's valence edge was 0.68 eV off (root mean square), where 0.5 was allowed and predicting no change gives 0.70. A change of insulator was 0.69 eV off for electrons, against 0.64, and 0.87 for holes, against 0.92. Without silica, both were about twice as far off as predicting no change. Against internal photoemission, the conduction edges of insulators other than silica lay 0.5 eV too low on silicon, on average, and 0.5 eV too high on germanium. Barriers for holes were 0.7 eV too high on average, and Al₂O₃'s and HfO₂'s on silicon 0.9 to 2.3 eV too high. Nine of the alloy channels weren't compared, SiGe among them. The channel's gap, which the barrier for electrons subtracts, is unchecked, as are the density, the permittivity and the bonds.", "properties": {}}, "caveats": ["The potential feels no long-range field, and it sets where the ions near the interface end up, and so the interface's dipole. Melting eight pairs again in r²SCAN moved their mean barriers by up to 0.7 eV, and the standard errors leave that out.", "A stack has a gap if r²SCAN gives it over 0.3 eV at its one k-point. The others are averaged in, and the mean is unsound if they are the majority.", "By our own rule, a cell is partly crystallised if its cations' strongest Bragg peak is over half a perfect crystal's. Glassy ones have 0.15 to 0.4 of it, and some lie between.", "The hybrid's gaps of these glasses can miss those of real films by about 2 eV either way. Silica's is 9.9 eV against a measured 8.9 (Afanas'ev and Stesmans, 2000)."], "against_photoemission": "This very pair wasn't compared. In the check's HfO₂ on Si, the insulator's conduction edge over the channel's valence edge is 0.65 eV below the median of 3 series of measurements (whose values span 0.1 eV), and the barrier for holes is 1.12 eV above the median of 6 series of measurements (whose values span 0.6 eV). In the check's Hf₀.₉Si₀.₁O₂ on Si, the insulator's conduction edge over the channel's valence edge is 0.25 eV below one group's measured value, and the barrier for holes is 0.63 eV above one group's measured value. This design may miss by another amount.", "this_stack": {"electron_barrier_ev": 2.304, "hole_barrier_ev": 3.007, "r2scan_gap_at_one_k_point_ev": 1.116}, "mean_of_all_stacks": {"electron_barrier_ev": 1.893, "hole_barrier_ev": 3.417, "percent_with_a_gap": 90.0}, "partly_crystallised": false, "strongest_bragg_peak_of_the_cations": 0.213, "mean_atom_of_the_channel_faces": {"bonds_to_insulator_anions": 2.0, "bonds_to_insulator_cations": 0.0, "bonds_along_the_face": 0.0, "share_with_under_four_bonds": 0.0}, "largest_force_left_ev_angstrom": 0.296, "quench_ps": 14.1, "structure_from_learned_potential": {"lattice_angstrom": [[10.99, 0.0, 0.0], [0.0, 10.99, 0.0], [0.0, 0.0, 31.396]], "sites_fractional": [["Si", 0.9756, 0.9867, 0.4376], ["Si", 0.2622, 0.2675, 0.436], ["Si", 0.0285, 0.5084, 0.4397], ["Si", 0.2237, 0.7248, 0.4429], ["Si", 0.5284, 0.0154, 0.4372], ["Si", 0.7411, 0.2164, 0.439], ["Si", 0.4702, 0.4755, 0.4396], ["Si", 0.7709, 0.7769, 0.441], ["Ge", 0.1282, 0.377, 0.3912], ["Si", 0.3807, 0.1254, 0.3965], ["Ge", 0.1217, 0.8697, 0.3978], ["Si", 0.372, 0.626, 0.3971], ["Ge", 0.6258, 0.3698, 0.3998], ["Si", 0.8768, 0.1242, 0.3914], ["Ge", 0.6285, 0.8705, 0.3934], ["Si", 0.8798, 0.6258, 0.4003], ["Si", 0.001, 0.2497, 0.3495], ["Ge", 0.2506, 0.9998, 0.3525], ["Si", 0.997, 0.747, 0.3517], ["Ge", 0.2547, 0.5044, 0.3486], ["Si", 0.5006, 0.2505, 0.3513], ["Ge", 0.7502, 0.9997, 0.3482], ["Si", 0.4983, 0.7466, 0.3513], ["Ge", 0.7515, 0.502, 0.354], ["Si", 0.1236, 0.1264, 0.3063], ["Si", 0.3764, 0.3736, 0.3063], ["Si", 0.1236, 0.6264, 0.3063], ["Si", 0.3764, 0.8736, 0.3063], ["Si", 0.6236, 0.1264, 0.3063], ["Si", 0.8764, 0.3736, 0.3063], ["Si", 0.6236, 0.6264, 0.3063], ["Si", 0.8764, 0.8736, 0.3063], ["Si", 0.9986, 0.0014, 0.2635], ["Si", 0.2514, 0.2486, 0.2635], ["Si", 0.9986, 0.5014, 0.2635], ["Si", 0.2514, 0.7486, 0.2635], ["Si", 0.4986, 0.0014, 0.2635], ["Si", 0.7514, 0.2486, 0.2635], ["Si", 0.4986, 0.5014, 0.2635], ["Si", 0.7514, 0.7486, 0.2635], ["Ge", 0.1236, 0.3736, 0.2198], ["Si", 0.3764, 0.1264, 0.2198], ["Ge", 0.1236, 0.8736, 0.2198], ["Si", 0.3764, 0.6264, 0.2198], ["Ge", 0.6236, 0.3736, 0.2198], ["Si", 0.8764, 0.1264, 0.2198], ["Ge", 0.6236, 0.8736, 0.2198], ["Si", 0.8764, 0.6264, 0.2198], ["Si", 0.9986, 0.2486, 0.175], ["Ge", 0.2514, 0.0014, 0.175], ["Si", 0.9986, 0.7486, 0.175], ["Ge", 0.2514, 0.5014, 0.175], ["Si", 0.4986, 0.2486, 0.175], ["Ge", 0.7514, 0.0014, 0.175], ["Si", 0.4986, 0.7486, 0.175], ["Ge", 0.7514, 0.5014, 0.175], ["Si", 0.1236, 0.1264, 0.1313], ["Si", 0.3764, 0.3736, 0.1313], ["Si", 0.1236, 0.6264, 0.1313], ["Si", 0.3764, 0.8736, 0.1313], ["Si", 0.6236, 0.1264, 0.1313], ["Si", 0.8764, 0.3736, 0.1313], ["Si", 0.6236, 0.6264, 0.1313], ["Si", 0.8764, 0.8736, 0.1313], ["Si", 0.9933, 0.0044, 0.0873], ["Si", 0.2494, 0.2514, 0.0873], ["Si", 0.9983, 0.4977, 0.0897], ["Si", 0.2474, 0.7544, 0.0881], ["Si", 0.4934, 0.0045, 0.0882], ["Si", 0.7528, 0.2489, 0.0866], ["Si", 0.4978, 0.5012, 0.0885], ["Si", 0.7515, 0.7513, 0.0891], ["Ge", 0.1102, 0.3666, 0.0434], ["Si", 0.3729, 0.1304, 0.0426], ["Ge", 0.1134, 0.8751, 0.0441], ["Si", 0.3743, 0.6293, 0.0465], ["Ge", 0.6203, 0.3724, 0.0444], ["Si", 0.8763, 0.1277, 0.0397], ["Ge", 0.6193, 0.8744, 0.047], ["Si", 0.8792, 0.6248, 0.0478], ["Si", 0.0132, 0.2315, 0.9927], ["Ge", 0.225, 0.0181, 0.0001], ["Si", 0.011, 0.7267, 0.0018], ["Ge", 0.2241, 0.5201, 0.0054], ["Si", 0.5164, 0.2348, 0.9996], ["Ge", 0.7239, 0.0131, 0.9987], ["Si", 0.5192, 0.7298, 0.0039], ["Ge", 0.7359, 0.5213, 0.0024], ["Hf", 0.0819, 0.8253, 0.8409], ["O", 0.0169, 0.0527, 0.483], ["Hf", 0.8979, 0.3941, 0.7141], ["O", 0.8806, 0.4745, 0.7739], ["Hf", 0.6941, 0.8991, 0.7296], ["O", 0.4814, 0.0602, 0.9199], ["O", 0.8863, 0.3489, 0.8456], ["O", 0.3682, 0.3645, 0.4556], ["O", 0.1548, 0.6272, 0.7226], ["O", 0.718, 0.4851, 0.712], ["O", 0.1562, 0.8, 0.6406], ["Hf", 0.9884, 0.5191, 0.8223], ["O", 0.5942, 0.5507, 0.6512], ["Hf", 0.0027, 0.6563, 0.6234], ["O", 0.0293, 0.8839, 0.7252], ["O", 0.1273, 0.6139, 0.4546], ["O", 0.826, 0.0287, 0.7025], ["O", 0.5854, 0.3389, 0.7563], ["Hf", 0.6544, 0.5198, 0.5932], ["O", 0.6366, 0.9867, 0.8638], ["O", 0.1541, 0.9435, 0.8799], ["Hf", 0.9325, 0.3003, 0.6027], ["O", 0.4187, 0.0494, 0.6336], ["O", 0.9175, 0.766, 0.6662], ["La", 0.2812, 0.7037, 0.9184], ["O", 0.3973, 0.8917, 0.565], ["Hf", 0.9178, 0.0751, 0.755], ["O", 0.4716, 0.3024, 0.9564], ["O", 0.6513, 0.4777, 0.8316], ["O", 0.1405, 0.6759, 0.8685], ["O", 0.9129, 0.5518, 0.8823], ["O", 0.3813, 0.5419, 0.704], ["O", 0.1343, 0.4482, 0.799], ["O", 0.5939, 0.6761, 0.5691], ["O", 0.9604, 0.2986, 0.9504], ["O", 0.8295, 0.2902, 0.6626], ["O", 0.8021, 0.0251, 0.6222], ["O", 0.1967, 0.5798, 0.6309], ["O", 0.6604, 0.8046, 0.672], ["Hf", 0.4327, 0.3641, 0.526], ["O", 0.2884, 0.8358, 0.7209], ["O", 0.8087, 0.5996, 0.6173], ["O", 0.3362, 0.0604, 0.7463], ["O", 0.9953, 0.4127, 0.4772], ["Hf", 0.839, 0.6983, 0.9108], ["O", 0.6679, 0.1969, 0.824], ["O", 0.2419, 0.8624, 0.8029], ["O", 0.7892, 0.5146, 0.9482], ["O", 0.4674, 0.3072, 0.8634], ["La", 0.4232, 0.2293, 0.7872], ["O", 0.2234, 0.0282, 0.6712], ["O", 0.0856, 0.1195, 0.7319], ["O", 0.8187, 0.2327, 0.4833], ["Hf", 0.1942, 0.4246, 0.5952], ["O", 0.3887, 0.5322, 0.8853], ["O", 0.2702, 0.4802, 0.9536], ["O", 0.2815, 0.3031, 0.6344], ["O", 0.0092, 0.4662, 0.6078], ["Hf", 0.3036, 0.0386, 0.8952], ["O", 0.7662, 0.3584, 0.5768], ["O", 0.4729, 0.7039, 0.814], ["O", 0.9037, 0.1686, 0.5539], ["O", 0.6722, 0.7416, 0.899], ["La", 0.592, 0.8995, 0.6062], ["Hf", 0.414, 0.9642, 0.6985], ["Hf", 0.7094, 0.1925, 0.5432], ["Hf", 0.2324, 0.4621, 0.7455], ["O", 0.7251, 0.2462, 0.908], ["O", 0.6418, 0.1076, 0.447], ["O", 0.0011, 0.6919, 0.7957], ["Hf", 0.4217, 0.8768, 0.8127], ["O", 0.705, 0.0057, 0.5405], ["O", 0.8522, 0.2449, 0.7553], ["La", 0.9924, 0.9628, 0.6512], ["O", 0.2731, 0.9503, 0.953], ["O", 0.5508, 0.2823, 0.667], ["O", 0.1893, 0.2175, 0.478], ["O", 0.3053, 0.3014, 0.7254], ["O", 0.1158, 0.1314, 0.9813], ["O", 0.6231, 0.1388, 0.9903], ["O", 0.3983, 0.0591, 0.836], ["O", 0.4984, 0.5229, 0.488], ["Hf", 0.4469, 0.2265, 0.6137], ["Hf", 0.7362, 0.3493, 0.7993], ["O", 0.622, 0.6318, 0.9913], ["O", 0.8763, 0.8824, 0.4564], ["Hf", 0.4804, 0.5343, 0.831], ["Hf", 0.0107, 0.2462, 0.5036], ["Hf", 0.7526, 0.6452, 0.6773], ["O", 0.0826, 0.3684, 0.7106], ["O", 0.2781, 0.7911, 0.4843], ["Hf", 0.5424, 0.4321, 0.7018], ["O", 0.9277, 0.7625, 0.9616], ["O", 0.4039, 0.8183, 0.6524], ["Hf", 0.5699, 0.8867, 0.9143], ["O", 0.933, 0.5637, 0.6914], ["O", 0.9104, 0.8242, 0.8702], ["La", 0.2832, 0.016, 0.5134], ["O", 0.4691, 0.7883, 0.9602], ["O", 0.7246, 0.953, 0.9466], ["O", 0.5232, 0.8988, 0.7548], ["O", 0.6185, 0.1559, 0.6012], ["Hf", 0.1772, 0.2164, 0.6854], ["O", 0.968, 0.7793, 0.5801], ["O", 0.7813, 0.9767, 0.7826], ["O", 0.0243, 0.9896, 0.8017], ["Hf", 0.2754, 0.925, 0.6142], ["Hf", 0.8488, 0.3769, 0.9083], ["La", 0.4953, 0.7424, 0.5084], ["O", 0.158, 0.989, 0.5721], ["Hf", 0.5808, 0.1707, 0.8808], ["Hf", 0.1787, 0.9602, 0.752], ["O", 0.128, 0.6456, 0.9844], ["Hf", 0.3556, 0.3607, 0.9133], ["O", 0.0435, 0.1976, 0.6412], ["O", 0.3761, 0.4501, 0.7889], ["O", 0.7924, 0.7401, 0.7367], ["La", 0.832, 0.0132, 0.8549], ["O", 0.2899, 0.4673, 0.5463], ["O", 0.4078, 0.8541, 0.879], ["Hf", 0.7131, 0.1433, 0.6593], ["O", 0.0828, 0.307, 0.5577], ["O", 0.4722, 0.9579, 0.48], ["O", 0.5934, 0.0293, 0.6902], ["O", 0.3748, 0.2056, 0.5536], ["Hf", 0.2809, 0.6873, 0.6782], ["O", 0.5852, 0.2749, 0.5095], ["O", 0.6975, 0.7421, 0.483], ["O", 0.5098, 0.3955, 0.5836], ["Hf", 0.9785, 0.7085, 0.7319], ["O", 0.259, 0.2141, 0.9021], ["La", 0.8968, 0.9363, 0.5398]]}, "structure_after_r2scan": {"lattice_angstrom": [[10.99, 0.0, 0.0], [0.0, 10.99, 0.0], [0.0, 0.0, 31.396]], "sites_fractional": [["Si", 0.9772, 0.9836, 0.4351], ["Si", 0.2658, 0.2639, 0.4356], ["Si", 0.0308, 0.5079, 0.4397], ["Si", 0.2264, 0.7224, 0.4425], ["Si", 0.5299, 0.0132, 0.4365], ["Si", 0.7414, 0.2132, 0.439], ["Si", 0.4718, 0.471, 0.4402], ["Si", 0.7713, 0.7745, 0.439], ["Ge", 0.1296, 0.375, 0.3917], ["Si", 0.3822, 0.1233, 0.3958], ["Ge", 0.1241, 0.8667, 0.397], ["Si", 0.3738, 0.6229, 0.3976], ["Ge", 0.6273, 0.3682, 0.4005], ["Si", 0.8771, 0.1242, 0.3909], ["Ge", 0.6289, 0.8697, 0.3924], ["Si", 0.8814, 0.6232, 0.4001], ["Si", 0.0014, 0.2498, 0.3491], ["Ge", 0.2511, 0.9992, 0.3518], ["Si", 0.9969, 0.7457, 0.3512], ["Ge", 0.255, 0.5038, 0.3485], ["Si", 0.5016, 0.2507, 0.3512], ["Ge", 0.7506, 0.9999, 0.3475], ["Si", 0.4977, 0.7454, 0.3509], ["Ge", 0.7515, 0.5011, 0.3536], ["Si", 0.1236, 0.1264, 0.3063], ["Si", 0.3764, 0.3736, 0.3063], ["Si", 0.1236, 0.6264, 0.3063], ["Si", 0.3764, 0.8736, 0.3063], ["Si", 0.6236, 0.1264, 0.3063], ["Si", 0.8764, 0.3736, 0.3063], ["Si", 0.6236, 0.6264, 0.3063], ["Si", 0.8764, 0.8736, 0.3063], ["Si", 0.9986, 0.0014, 0.2635], ["Si", 0.2514, 0.2486, 0.2635], ["Si", 0.9986, 0.5014, 0.2635], ["Si", 0.2514, 0.7486, 0.2635], ["Si", 0.4986, 0.0014, 0.2635], ["Si", 0.7514, 0.2486, 0.2635], ["Si", 0.4986, 0.5014, 0.2635], ["Si", 0.7514, 0.7486, 0.2635], ["Ge", 0.1236, 0.3736, 0.2198], ["Si", 0.3764, 0.1264, 0.2198], ["Ge", 0.1236, 0.8736, 0.2198], ["Si", 0.3764, 0.6264, 0.2198], ["Ge", 0.6236, 0.3736, 0.2198], ["Si", 0.8764, 0.1264, 0.2198], ["Ge", 0.6236, 0.8736, 0.2198], ["Si", 0.8764, 0.6264, 0.2198], ["Si", 0.9986, 0.2486, 0.175], ["Ge", 0.2514, 0.0014, 0.175], ["Si", 0.9986, 0.7486, 0.175], ["Ge", 0.2514, 0.5014, 0.175], ["Si", 0.4986, 0.2486, 0.175], ["Ge", 0.7514, 0.0014, 0.175], ["Si", 0.4986, 0.7486, 0.175], ["Ge", 0.7514, 0.5014, 0.175], ["Si", 0.1236, 0.1264, 0.1313], ["Si", 0.3764, 0.3736, 0.1313], ["Si", 0.1236, 0.6264, 0.1313], ["Si", 0.3764, 0.8736, 0.1313], ["Si", 0.6236, 0.1264, 0.1313], ["Si", 0.8764, 0.3736, 0.1313], ["Si", 0.6236, 0.6264, 0.1313], ["Si", 0.8764, 0.8736, 0.1313], ["Si", 0.9936, 0.0031, 0.0869], ["Si", 0.2484, 0.2529, 0.0882], ["Si", 0.997, 0.4991, 0.09], ["Si", 0.2475, 0.7542, 0.0881], ["Si", 0.4965, 0.0037, 0.0871], ["Si", 0.7509, 0.248, 0.0857], ["Si", 0.4992, 0.5003, 0.088], ["Si", 0.749, 0.7546, 0.0884], ["Ge", 0.1097, 0.368, 0.0446], ["Si", 0.3742, 0.1351, 0.0437], ["Ge", 0.1169, 0.8761, 0.0432], ["Si", 0.3738, 0.6286, 0.0463], ["Ge", 0.6221, 0.3738, 0.0418], ["Si", 0.8734, 0.1245, 0.0387], ["Ge", 0.619, 0.8739, 0.0424], ["Si", 0.8798, 0.6293, 0.0484], ["Si", 0.0172, 0.2277, 0.9956], ["Ge", 0.2332, 0.0215, 0.0015], ["Si", 0.0113, 0.7285, 0.0017], ["Ge", 0.2221, 0.5204, 0.0066], ["Si", 0.5116, 0.2372, 0.9978], ["Ge", 0.7219, 0.0156, 0.9925], ["Si", 0.517, 0.7227, 0.0019], ["Ge", 0.7426, 0.5246, 0.0027], ["Hf", 0.0801, 0.8363, 0.8382], ["O", 0.0236, 0.048, 0.4801], ["Hf", 0.9107, 0.3908, 0.721], ["O", 0.8989, 0.4578, 0.7836], ["Hf", 0.7111, 0.8972, 0.7266], ["O", 0.4928, 0.0525, 0.9116], ["O", 0.8716, 0.2913, 0.8536], ["O", 0.3721, 0.3594, 0.4556], ["O", 0.1627, 0.6257, 0.7192], ["O", 0.718, 0.4864, 0.721], ["O", 0.1665, 0.7931, 0.6381], ["Hf", 0.0222, 0.5454, 0.8234], ["O", 0.6043, 0.5348, 0.655], ["Hf", 0.0044, 0.6455, 0.6206], ["O", 0.0337, 0.8933, 0.7287], ["O", 0.1279, 0.6143, 0.4553], ["O", 0.8386, 0.03, 0.7012], ["O", 0.6073, 0.3024, 0.7574], ["Hf", 0.6582, 0.5107, 0.5962], ["O", 0.6096, 0.9098, 0.8487], ["O", 0.1672, 0.912, 0.8851], ["Hf", 0.9368, 0.2782, 0.6042], ["O", 0.4157, 0.0475, 0.638], ["O", 0.9359, 0.7607, 0.6652], ["La", 0.2685, 0.7065, 0.9154], ["O", 0.4032, 0.8935, 0.5653], ["Hf", 0.9333, 0.0671, 0.7572], ["O", 0.4632, 0.292, 0.9514], ["O", 0.6556, 0.462, 0.8323], ["O", 0.1246, 0.6667, 0.8635], ["O", 0.9147, 0.5322, 0.8779], ["O", 0.3865, 0.5374, 0.7007], ["O", 0.1645, 0.4648, 0.7995], ["O", 0.5957, 0.665, 0.5705], ["O", 0.9659, 0.2929, 0.9531], ["O", 0.8383, 0.3, 0.6694], ["O", 0.8404, 0.0911, 0.6202], ["O", 0.1977, 0.5702, 0.6288], ["O", 0.6725, 0.7965, 0.6695], ["Hf", 0.4377, 0.356, 0.5278], ["O", 0.3035, 0.8261, 0.7177], ["O", 0.8136, 0.5928, 0.6194], ["O", 0.3548, 0.0589, 0.7369], ["O", 0.9976, 0.414, 0.4781], ["Hf", 0.8498, 0.685, 0.9101], ["O", 0.6578, 0.1812, 0.8356], ["O", 0.2389, 0.8697, 0.8009], ["O", 0.8086, 0.5195, 0.9502], ["O", 0.4593, 0.3216, 0.8624], ["La", 0.436, 0.2162, 0.7871], ["O", 0.2043, 0.0208, 0.6701], ["O", 0.1064, 0.119, 0.74], ["O", 0.82, 0.2307, 0.4827], ["Hf", 0.193, 0.409, 0.5963], ["O", 0.369, 0.5311, 0.8822], ["O", 0.2615, 0.473, 0.9546], ["O", 0.2877, 0.2963, 0.6371], ["O", 0.0088, 0.453, 0.6079], ["Hf", 0.3077, 0.0309, 0.8931], ["O", 0.7667, 0.3416, 0.5816], ["O", 0.4751, 0.6914, 0.815], ["O", 0.9103, 0.1607, 0.5493], ["O", 0.6828, 0.7304, 0.9057], ["La", 0.5944, 0.8962, 0.605], ["Hf", 0.4409, 0.9461, 0.6978], ["Hf", 0.7167, 0.181, 0.5471], ["Hf", 0.2475, 0.4628, 0.7429], ["O", 0.706, 0.2847, 0.9198], ["O", 0.6437, 0.1035, 0.4479], ["O", 0.0109, 0.7016, 0.7917], ["Hf", 0.4543, 0.8699, 0.816], ["O", 0.7182, 0.9892, 0.5466], ["O", 0.8637, 0.2343, 0.7591], ["La", 0.0005, 0.9653, 0.6498], ["O", 0.2913, 0.9636, 0.9541], ["O", 0.5612, 0.2815, 0.6688], ["O", 0.1949, 0.2131, 0.478], ["O", 0.3207, 0.2993, 0.7258], ["O", 0.1222, 0.1318, 0.9829], ["O", 0.6122, 0.1352, 0.9879], ["O", 0.3895, 0.0499, 0.8324], ["O", 0.501, 0.5161, 0.4889], ["Hf", 0.4519, 0.2224, 0.6162], ["Hf", 0.7533, 0.3311, 0.8059], ["O", 0.6185, 0.6224, 0.9903], ["O", 0.8761, 0.8809, 0.4545], ["Hf", 0.4845, 0.521, 0.8317], ["Hf", 0.0135, 0.2441, 0.5019], ["Hf", 0.7565, 0.6332, 0.68], ["O", 0.0948, 0.3655, 0.7147], ["O", 0.2825, 0.7877, 0.4841], ["Hf", 0.5487, 0.4218, 0.7099], ["O", 0.933, 0.7636, 0.96], ["O", 0.4131, 0.8105, 0.649], ["Hf", 0.5677, 0.8715, 0.9115], ["O", 0.9337, 0.5571, 0.6952], ["O", 0.9104, 0.8132, 0.8688], ["La", 0.2883, 0.0138, 0.5137], ["O", 0.4661, 0.7744, 0.957], ["O", 0.7186, 0.9708, 0.937], ["O", 0.5388, 0.8888, 0.7525], ["O", 0.6179, 0.1404, 0.6038], ["Hf", 0.1889, 0.2097, 0.6891], ["O", 0.9704, 0.7688, 0.5777], ["O", 0.7799, 0.9784, 0.7793], ["O", 0.9985, 0.9949, 0.813], ["Hf", 0.2792, 0.9237, 0.615], ["Hf", 0.858, 0.3705, 0.9102], ["La", 0.4997, 0.7357, 0.5088], ["O", 0.159, 0.9823, 0.5723], ["Hf", 0.5728, 0.2048, 0.8909], ["Hf", 0.2032, 0.9524, 0.7466], ["O", 0.1268, 0.6448, 0.9844], ["Hf", 0.3373, 0.3633, 0.9117], ["O", 0.0553, 0.2017, 0.6455], ["O", 0.4144, 0.4491, 0.7794], ["O", 0.805, 0.7395, 0.7354], ["La", 0.8058, 0.9958, 0.8525], ["O", 0.2919, 0.4526, 0.5483], ["O", 0.4005, 0.8448, 0.8799], ["Hf", 0.7222, 0.1567, 0.6621], ["O", 0.0847, 0.2945, 0.558], ["O", 0.4745, 0.9543, 0.4794], ["O", 0.611, 0.0197, 0.6861], ["O", 0.3782, 0.1986, 0.5562], ["Hf", 0.2885, 0.6787, 0.6735], ["O", 0.5897, 0.2614, 0.5137], ["O", 0.696, 0.739, 0.4807], ["O", 0.5138, 0.389, 0.5853], ["Hf", 0.9913, 0.7115, 0.728], ["O", 0.2585, 0.2071, 0.8983], ["La", 0.9127, 0.9287, 0.5362]]}, "definitions": "The barrier for holes is the channel's valence edge less the insulator's, and that for electrons is the insulator's conduction edge less the channel's. By our own rule, the glass's valence edge passes over one filled level for every 20 anions, which in oxides usually puts it 0.2 to 0.7 eV under the highest, and with nitrogen can put it further. Its conduction edge passes over up to as many empty levels that are spread over fewer than ten atoms.", "run_times": ["r²SCAN and HSE06 on the channel's crystal in our DFT code (8 atoms): 120 s on 16 vCPUs (Intel Xeon).", "melt, quench and vibrations of the glass with PET-MAD, 6 runs (87 atoms): 775 to 842 s each on 4 vCPUs (Intel Xeon).", "r²SCAN relaxation of the glass in our DFT code, 6 runs (87 atoms): 113 to 552 s each on 16 vCPUs (AMD EPYC, Intel Xeon).", "levels of the glass in our DFT code, once with HSE06 and twice with dielectric-dependent PBE0, 6 runs (87 atoms): 281 to 565 s each on 16 vCPUs (AMD EPYC).", "melt and quench of the insulator on the channel with PET-MAD, 10 runs (220 atoms): 665 to 1,392 s each on 16 vCPUs (AMD EPYC, Intel Xeon).", "r²SCAN relaxation of the stack in our DFT code, 10 runs (220 atoms): 301 to 466 s each on 16 vCPUs (AMD EPYC, Intel Xeon)."]}